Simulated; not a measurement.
{"formula": "HfCu4Be", "space_group": "R3m", "property": "Bader charges", "method": {"name": "r²SCAN, with Bader's analysis of the density", "program": "our DFT code", "known_error": "In our tests on over 100 crystals, our DFT code's and VASP's mean charges of an element differed by 0.01 e in the median, and by about 0.3 e at most, in perchlorates, where our DFT code's match a calculation with all the electrons."}, "notes": ["Sites are numbered by element in the order of the structure's list, and are given only where an element's atoms differ by 0.05 e or more.", "A Bader charge is not an oxidation state: in a salt it's usually smaller, and in an alloy it also counts how the atoms share the space.", "Our own script averages the atoms' charges, and gives any maximum of the density on a bond between two like atoms of a non-metal or metalloid to those atoms.", "Electrons between the atoms, as in an electride, count as an atom's unless the density has a maximum there.", "The values leave out spin–orbit coupling."], "values": {"mean_charges_e": {"Hf": 1.64, "Cu": -0.72, "Be": 1.26}, "charges_of_unlike_sites_e": {"Cu1": -0.31, "Cu2": -0.86}, "mean_basin_volumes_Å3": {"Hf": 13.4, "Cu": 14.3, "Be": 3.7}}, "structure": {"cell": {"a": 4.792, "c": 11.221}, "sites": [["Hf", "3a", 0, 0, 0], ["Cu", "3a", 0, 0, 0.2524], ["Cu", "9b", 0.1655, 0.8345, 0.4568], ["Be", "3a", 0, 0, 0.6219]], "relaxed_in": "r²SCAN", "starting_structure": "a calculated one, made by putting other elements into a structure from the Materials Project or the Crystallography Open Database and relaxing it with the learned potential PET-OMat"}, "ground_state": {"method": "r²SCAN", "program": "our DFT code", "energy_above_hull_meV_per_atom": 0, "magnetic_order": "none"}, "run_times": {"this_property": ["Our DFT code, r²SCAN single point with Bader charges (6 atoms, 11×11×11 k-mesh): 49 s on 4 vCPUs (Intel Xeon)."]}}